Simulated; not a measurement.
{"formula": "CuAs2O4", "space_group": "P4_2/mbc", "property": "the optical frequencies, with the atoms that move in each", "method": {"name": "lattice dynamics at Γ, starting from the crystal as relaxed in HSEsol", "program": "our DFT code", "as_run": ["Our DFT code calculated the vibrations at Γ by perturbation theory in HSEsol, for the relaxed crystal, in its magnetic order. The force constants come from a coarser k-mesh than usual, on which soft polar vibrations come out too soft."], "in_general": "The harmonic frequencies at the zone centre of the primitive cell are calculated in the ground state's own method and magnetic order, for a metal or an insulator. They leave out the longitudinal shift, anharmonicity and the rest of the zone, so they can't show that a crystal is stable. Against 15 or more crystals' measurements, r²SCAN's and HSE06's highest frequency was typically 2 or 3% off, more if soft. Our DFT code gives the force constants, or VASP the forces on displaced atoms, from which our own scripts take them. The scripts impose the crystal's symmetry and the acoustic sum rule, and find the modes."}, "notes": ["Our DFT code calculated the vibrations at Γ by perturbation theory in HSEsol, for the relaxed crystal, in its magnetic order. The force constants come from a coarser k-mesh than usual, on which soft polar vibrations come out too soft."], "caution": "Some of these results are doubtful; see the notes after them.", "structure": {"cell": {"a": 8.603, "c": 5.508}, "sites": [["Cu", "4d", 0, 0.5, 0.25], ["As", "8h", 0.1592, 0.2026, 0], ["O", "8g", 0.2048, 0.7048, 0.25], ["O", "8h", 0.1208, 0.4025, 0]], "relaxed_in": "HSEsol", "starting_structure": "a measured one from the Crystallography Open Database"}, "values": {"lowest_optical_vibration_at_Γ_in_cm⁻¹": null, "highest_vibration_at_Γ_without_the_longitudinal_shift_in_cm⁻¹": null}, "notes_on_the_results": {"notes": ["This tool's values are printed only as calculated, and are too unsure to count as results. It has a soft vibration that may be polar, which may need a finer k-mesh than is used for a cell of this size.", "Optical vibrations at Γ in cm⁻¹, each with the element that has the largest share of its kinetic energy: 31 (72% As), 48 (×2, 65% As), 59 (65% As), 64 (49% O), 65 (73% As), 66 (×2, 45% As), 77 (×2, 50% As), 85 (57% O), 102 (×2, 82% Cu), 116 (67% As), 128 (×2, 89% O), 134 (68% As), 134 (×2, 56% O), 136 (71% As), 139 (71% As), 170 (54% O), 179 (58% O), 181 (×2, 61% As), 187 (55% As), 197 (×2, 60% Cu), 207 (65% As), 229 (58% O), 245 (57% O), 255 (71% As), 259 (×2, 36% O), 267 (79% As), 280 (×2, 53% As), 280 (×2, 64% O), 317 (58% O), 342 (49% O), 385 (54% O), 394 (×2, 82% O), 410 (61% O), 419 (×2, 99% O), 426 (×2, 42% O), 436 (45% O), 450 (71% O), 456 (54% O), 465 (×2, 74% O), 480 (81% O), 511 (80% O), 524 (79% O), 525 (83% O), 526 (×2, 77% O), 529 (×2, 86% O), 533 (80% O), 535 (84% O), 556 (82% O), 588 (×2, 93% O), 590 (98% O), 602 (100% O), 629 (×2, 88% O), 666 (90% O), 685 (92% O), 746 (×2, 89% O), 788 (×2, 90% O), 792 (91% O), 808 (91% O), 826 (90% O), 837 (90% O). In a polar crystal these are the transverse frequencies.", "Each element's frequency in cm⁻¹, if one of its atoms moved in every primitive cell, all in step, with the other atoms held, as a root mean square over sites and directions: Cu 262, As 295 and O 500. The root mean square of all the frequencies at Γ, with the three acoustic ones as zero, is 422 cm⁻¹."]}, "run_times": {"this_calculation": ["Our DFT code, HSEsol DFPT Γ-point phonons with their ground state (28 atoms, 8 k-points, spin-polarised): 23 min on 32 vCPUs (AMD EPYC)."]}}